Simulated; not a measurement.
{"material": "amorphous Si₇₂Ca₁₇Y₁₁ oxynitride with 20% N", "nominal_atomic_percent": {"Ca": 6.5, "N": 12.35, "O": 49.39, "Si": 27.55, "Y": 4.21}, "how_its_cells_were_made": "The learned potential PET-MAD-S 1.6 cooled 6 melts of about 99 atoms (starting temperature 3800 to 4300 K) at 83 to 95 K/ps, with its pressure corrected to DFT's, to 45% of their starting temperature, and then to 300 K in a few ps. VASP, in r²SCAN+rVV10 without spin, then relaxed each glass's atoms and volume at 0 K. Springs kept the hot anions from pairing. So fast a quench leaves more disorder than a real glass has, and the composition may really crystallise or unmix.", "cell": "Number 6 of 6. One cell's values scatter about the glass's.", "atoms_in_the_cell": {"Ca": 7, "N": 12, "O": 49, "Si": 27, "Y": 4}, "structure": {"method": "A learned potential's quench, last relaxed in r²SCAN+rVV10 by our DFT code.", "cubic_cell_side_angstrom": 10.992, "positions_angstrom": {"Ca": [[5.63, 1.3, 0.24], [5.69, 2.12, 5.97], [10.12, 0.62, 10.32], [8.33, 7.48, 6.99], [0.53, 8.35, 1.51], [7.44, 3.93, 2.79], [1.43, 1.73, 5.73]], "N": [[5.41, 3.32, 10.23], [3.15, 10.16, 8.22], [3.82, 5.28, 2.8], [9.55, 8.65, 3.14], [7.54, 6.38, 3.24], [6.75, 5.0, 0.87], [9.77, 6.73, 5.01], [4.54, 9.18, 3.85], [5.53, 7.39, 1.8], [7.71, 7.69, 0.63], [1.04, 5.56, 3.73], [1.72, 1.65, 8.08]], "O": [[3.42, 10.32, 1.66], [8.12, 8.91, 9.32], [9.35, 3.35, 7.91], [0.64, 4.25, 8.72], [3.13, 0.7, 10.41], [4.88, 10.75, 6.07], [5.51, 3.32, 3.93], [0.48, 9.97, 8.77], [1.69, 9.26, 3.41], [4.43, 1.57, 8.35], [6.7, 8.87, 5.27], [2.94, 3.59, 9.37], [1.5, 7.5, 6.18], [6.93, 1.79, 1.92], [2.11, 9.24, 10.61], [1.18, 6.13, 0.88], [4.12, 8.3, 6.63], [5.02, 3.9, 7.53], [3.01, 7.72, 1.96], [1.99, 7.65, 8.65], [0.97, 0.12, 0.97], [5.8, 9.48, 10.73], [10.0, 6.28, 2.24], [8.34, 2.19, 4.01], [9.77, 9.18, 6.82], [0.04, 3.9, 1.68], [8.9, 0.21, 2.76], [2.95, 3.73, 4.51], [0.7, 2.36, 10.5], [7.33, 0.41, 9.87], [0.18, 4.62, 6.26], [10.1, 2.04, 5.87], [9.89, 6.01, 8.19], [0.24, 1.94, 3.66], [10.32, 7.71, 10.48], [7.04, 9.72, 2.08], [9.75, 4.15, 4.21], [5.9, 9.64, 8.16], [5.86, 5.78, 9.18], [3.66, 6.02, 7.61], [0.68, 10.67, 6.15], [3.46, 2.52, 2.19], [3.45, 6.36, 5.13], [9.79, 0.68, 7.99], [9.31, 9.76, 0.61], [7.56, 1.69, 6.82], [6.45, 0.38, 4.19], [6.18, 6.19, 6.53], [4.19, 5.75, 0.15]], "Si": [[2.41, 10.62, 0.44], [7.54, 1.03, 3.15], [10.66, 10.38, 7.38], [6.33, 8.67, 1.04], [7.03, 6.44, 1.6], [5.61, 4.93, 10.63], [8.71, 9.71, 2.2], [6.81, 9.96, 9.46], [9.1, 7.03, 3.45], [8.9, 8.38, 10.68], [5.67, 10.01, 4.74], [9.9, 2.53, 4.33], [2.99, 7.11, 6.6], [0.36, 5.39, 2.07], [4.06, 6.5, 1.58], [4.1, 3.57, 3.22], [4.53, 9.71, 7.3], [3.01, 0.8, 8.7], [10.38, 4.58, 7.7], [4.47, 3.14, 8.91], [1.47, 2.89, 9.19], [2.69, 5.34, 4.1], [5.24, 5.56, 7.69], [10.7, 5.35, 4.87], [9.06, 1.92, 7.16], [3.21, 9.15, 2.86], [1.94, 9.2, 8.97]], "Y": [[5.64, 7.14, 4.49], [0.19, 8.74, 5.01], [0.73, 6.28, 9.72], [1.32, 2.24, 1.7]]}}, "density": {"method": "The volume that VASP's r²SCAN+rVV10 gave after the learned potential's quench.", "known_error": "It was 4% from the measured density (root mean square) in 45 oxide glasses and dense films.", "g_per_cm3": 2.93}, "thermal_conductivity": {"method": "Calculated by the harmonic theory of Allen and Feldman, in r²SCAN+rVV10 without spin, by our plane-wave PAW DFT code. That relaxed the cell's atoms again at its volume, to 0.003 eV/Å, and found its force constants by perturbation theory, at 500 eV and Γ. They were interpolated to 4×4×4 wavevectors, with the long-ranged forces of the Born charges. A mode's diffusivity sums its couplings to the others by the heat flux, and we gave that sum's delta function a Gaussian's standard deviation of 1.4 meV, which is four spacings of the lower half of the modes. The modes have Bose–Einstein statistics, and the structure is frozen at every temperature. Anharmonicity, the long free paths of sound waves, any electrons' heat and a film's interfaces are left out.", "known_error": "It usually reads low, and it failed its check on films. For about 55 bulk oxide glasses at room temperature, it gave a median 0.8 of the measured value, and 0.65 to 1.1 for eight in ten. About a quarter of those were measured as diffusivities, which we multiplied by our own heat capacities. For 19 oxide and nitride films the median was 0.8 too, but that range was 0.5 to 1.6, and it predicted the changes between one laboratory's films no better than assuming none. In–Zn and In–Ga–Zn oxides read 0.45 to 0.75, and no oxide of Hf or Zr could be checked. Other temperatures are nearly unchecked, and the cold values can be much lower still, as Si₃N₄'s was at 100 K.", "at_300_k_w_per_m_k": 0.802, "along_x_y_and_z_at_300_k_w_per_m_k": [0.704, 0.855, 0.847], "by_temperature_w_per_m_k": {"100 K": 0.402, "150 K": 0.558, "200 K": 0.666, "250 K": 0.744, "300 K": 0.802, "400 K": 0.881, "500 K": 0.93, "600 K": 0.962}}, "dielectric_response": {"method": "Perturbation theory in r²SCAN+rVV10 by our DFT code, on a shifted 2×2×2 mesh, with the ions' part from the harmonic modes at Γ. One soft mode can dominate that part in a cell.", "known_error": "These weren't themselves checked against measurements. In 356 oxide cells both constants were a median 2% above those of a method in VASP, whose static constant erred by about 25% against measured oxides. That one was 1.6 to 1.8 times too high for five of nine films with much La or Zr, and only 0.4 to 0.6 of the four highest measured constants, those of Nb₂O₅, SrTa₂O₆, LaLuO₃ and a bismuth borate.", "electronic_dielectric_constant": 2.84, "static_dielectric_constant": 8.37, "mean_born_charges_e": {"Ca": 2.43, "N": -2.14, "O": -1.83, "Si": 3.12, "Y": 3.51}}, "run_times": ["r²SCAN+rVV10 relaxation, perturbation theory with a field and Allen–Feldman sums in our DFT code (99 atoms): 412 s on 16 vCPUs (AMD EPYC)."]}